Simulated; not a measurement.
{"formula": "Gd2IrO6", "space_group": "P2_12_12_1", "property": "Mössbauer parameters", "of": {"nucleus": "193Ir"}, "method": {"name": "r²SCAN", "program": "dft", "known_error": "These runs use the DFT code's usual PAW data, as the ground state did."}, "notes": ["The hyperfine field rests on the calculated magnetic order, leaves out its orbital and dipolar parts, which can be as large, and isn't given as a value. It has hardly been tested at this nucleus, and may be several times off.", "Spin–orbit coupling is left out, which can move the gradients at and beside Gd and Ir. In our tests it moved some heavy elements' by next to nothing, and Bi's in Bi₂Se₃ by over half.", "The gradients are those of the magnetic state, whose order, uneven filling of the orbitals or slight distortion can give a site a gradient or an asymmetry that the structure's symmetry forbids.", "The gradient at Ir depends on how its open d shell is filled, which spin–orbit coupling, left out here, can change. In our tests on four salts of Fe with nearly degenerate d orbitals, the splittings were mostly 1.6 to 3 times too large.", "A range runs over a site's atoms, which the magnetic state makes differ.", "The remaining notes are on the crystal's structure and ground state.", "With spin–orbit coupling a gap in r²SCAN is usually too narrow, so it needn't be nearer the real one than the gap without.", "The magnetic orders were compared without spin–orbit coupling, which is strong on Ir, and can change which is lowest.", "r²SCAN can choose the wrong magnetic order, or give one to a crystal that really has none."], "caution": "The crystal's structure or ground state is in some doubt; see the notes after the results.", "structure": {"cell": {"a": 5.303, "b": 9.189, "c": 9.9}, "sites": [["Gd", "4a", 0.0232, 0.1022, 0.4652], ["Gd", "4a", 0.0379, 0.2183, 0.8689], ["Ir", "4a", 0.0447, 0.4962, 0.3534], ["O", "4a", 0.0703, 0.8477, 0.0232], ["O", "4a", 0.1597, 0.941, 0.2928], ["O", "4a", 0.1763, 0.6338, 0.8185], ["O", "4a", 0.1846, 0.6404, 0.2374], ["O", "4a", 0.2303, 0.1122, 0.0705], ["O", "4a", 0.2499, 0.589, 0.4956]], "relaxed_in": "r²SCAN", "starting_structure": "a guess, made by putting other elements into another crystal's structure, and relaxing or resizing it with learned potentials"}, "values": {"sites": {"Ir": {"isomer_shift_mm_per_s": 0.87, "quadrupole_splitting_mm_per_s": {"from": -1.21, "to": -1.15}, "Vzz_1e21_V_per_m2": {"from": -7.34, "to": -7.01}, "asymmetry": {"from": 0.63, "to": 0.67}, "Vzz_axis": "towards a neighbouring O", "contact_hyperfine_field_T": null}}}, "ground_state": {"method": "r²SCAN", "program": "dft", "energy_above_hull_meV_per_atom": 0, "magnetic_order": "antiferromagnetic", "kind_of_order_is_decided_in_this_method": false}, "notes_on_the_results": {"notes": ["The parameters are for atoms at rest. Velocities are for the γ ray of 73 keV. The splitting has the sign of eQVzz, for the ground level's tabulated quadrupole moment Q of +751 mb (Stone, IAEA, INDC(NDS)-0833, 2021).", "At Ir the calculation gives a contact hyperfine field of size 90.0 T.", "By Löwdin's projections in the DFT code, Ir's d orbitals hold 6.54 electrons, and dxy + dx²−y² − (dxz + dyz)/2 − dz² is +0.01, with z along the axis of Vzz. These counts move charge from anions to cations, so they compare only between sites with like neighbours, and to about 0.03 electron. A positive imbalance makes Vzz more positive, but uneven p orbitals, which aren't counted, often outweigh it.", "The isomer shift is against Ir metal, from the density at the nucleus by a straight line that is fitted to the measured shifts of 7 sites. So few sites make the known error itself unsure, and five of them are complex ions, which we calculated in salts of our own choice.", "The remaining notes are on the crystal's structure and ground state.", "The ground state's band edges weren't searched for again with spin–orbit coupling, so its gap with that may be too wide.", "Without a U, the gap in r²SCAN of a compound with moments on an open d shell can be several times too narrow."]}, "run_times": {"this_property": ["r²SCAN single point with electric field gradients (72 atoms, 48 k-points, spin-polarised): 8.0 min on 16 vCPUs (Intel Xeon).", "r²SCAN single point (72 atoms, 48 k-points, spin-polarised): 14 min on 16 vCPUs (AMD EPYC).", "Together these used 5.8 vCPU-hours."]}}